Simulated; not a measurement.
{"formula": "ScPd2Au", "space_group": "Pmmn", "property": "plasma frequency and Fermi velocity", "method": {"name": "r²SCAN", "program": "The DFT code and BoltzTraP2 26.3.1", "known_error": "In our tests on 28 metals, its plasma frequencies missed the measured ones by 13% in the median and were mostly too high, most of all in the magnets Fe and FeSn, at 1.7 and 2.6 times the measured."}, "notes": ["BoltzTraP2 interpolated the bands from 1710 irreducible k-points. The sums over the Fermi surface are at 300 K, without spin–orbit coupling. The plasma frequency is Drude's, unscreened. All electrons are taken to have one mean free path λ, which isn't calculated. Correlations that make electrons heavier are left out."], "values": {"plasma_frequency_eV": 4.59, "rms_fermi_velocity_1e5_m_per_s": 5.86, "resistivity_times_mean_free_path_1e-16_ohm_m2": 14.4, "lowest_plasma_frequency_eV": 4.06, "highest_plasma_frequency_eV": 5.48, "resistivity_times_mean_free_path_along_best_axis_1e-16_ohm_m2": 10.7, "resistivity_times_mean_free_path_along_worst_axis_1e-16_ohm_m2": 18.4}, "structure": {"origin_choice": 2, "cell": {"a": 4.628, "b": 5.758, "c": 4.95}, "sites": [["Sc", "2a", 0.25, 0.25, 0.1735], ["Pd", "4e", 0.25, 0.0012, 0.6737], ["Au", "2b", 0.25, 0.75, 0.1826]], "relaxed_in": "r²SCAN", "starting_structure": "a calculated one, made by putting other elements into a structure from the Materials Project or the Crystallography Open Database and relaxing it with the learned potential PET-OMat"}, "ground_state": {"method": "r²SCAN", "program": "dft", "energy_above_hull_meV_per_atom": 54, "magnetic_order": "none"}, "notes_on_the_results": {"notes": ["The plasma frequency is 5.48 eV along a, 4.08 along c and 4.06 along b, with a root mean square of 4.59. On their own k-mesh, these sums have 0.39 states per eV and atom at the Fermi level.", "The resistivity times λ is 10.7 × 10⁻¹⁶ Ω m² along a, 16.5 along c and 18.4 along b, with a harmonic mean of 14.4.", "The remaining notes are on the crystal's structure and ground state.", "The crystal lies 54 meV per atom above another structure of this formula, one from OQMD in space group P4/mmm."]}, "run_times": {"this_property": ["r²SCAN single point with band energies (8 atoms, 320 k-points, bands at 108 k-points): 18 s on 4 vCPUs (AMD EPYC).", "r²SCAN single point with band energies, 7 runs (8 atoms, 320 k-points): from 8 s (bands at 250 k-points) to 18 s (bands at 855 k-points) on 16 vCPUs (AMD EPYC), summing to 96 s.", "BoltzTraP2, band interpolation and Boltzmann transport, 4 runs (8 atoms, 6 bands): from 5 s (250 irreducible k-points) to 17 s (1,710 irreducible k-points) on 4 vCPUs (AMD EPYC), summing to 35 s.", "Together these used 29 vCPU-minutes."]}}